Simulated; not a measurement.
{"formula": "Y6AuBr10", "space_group": "P-1", "property": "relaxed structure and formation energy", "method": {"name": "r²SCAN+rVV10", "program": "dft"}, "notes": ["A learned potential took the relaxation's first steps, and DFT finished it. No distortion of lower symmetry was looked for, except any that an order of spins or orbitals brings, so the crystal may be unstable against one.", "The values with spin–orbit coupling rest on a further run, with no atom moved. All the others leave it out.", "The hull is built from a list of measured and predicted phases of these elements, in the same method. Most of those were relaxed by a learned potential and then loosely by DFT, which in a few left the potential's cell as it was.", "In our tests the cohesive energies of 22 transition metals missed by 0.4 eV per atom on average, and a compound carries its elements' errors in proportion.", "The states at the Fermi level are averaged over about 0.1 eV.", "A label such as Y1 counts that element's sites, in the structure's order.", "The formation energy is relative to hcp Y (ferromagnetic in r²SCAN+rVV10, unlike the real metal; the moments lower that metal by about 40 meV per Y atom), fcc Au and solid Br₂.", "Our list of phases has no other structure of this formula, so none was compared."], "values": {"formation_energy_eV_per_atom": -1.795, "energy_above_hull_meV_per_atom": 28, "cohesive_energy_eV_per_atom": 4.42, "band_gap_eV": 0.0, "states_at_fermi_level_per_eV_per_atom": 0.32, "unenhanced_sommerfeld_coefficient_mJ_per_K2_per_mol_of_atoms": 0.76, "density_g_per_cm3": 4.9, "volume_Å3_per_atom": 30.48, "magnetic_order": "none", "formation_energy_with_spin_orbit_eV_per_atom": -1.801, "band_gap_with_spin_orbit_eV": 0.0, "states_at_fermi_level_with_spin_orbit_per_eV_per_atom": 0.32, "dimensions_of_bonding": 3, "is_polar": false, "nearest_neighbours_Å": {"Y–Au": 2.75, "Y–Br": 2.81}, "neighbours": {"Y1, Y2 and Y3": "1 Au at 2.75 to 2.77 Å and 5 Br at 2.81 to 3.00 Å", "Au": "6 Y (2 at 2.75, 2 at 2.76 and 2 at 2.77 Å) [octahedron, angles 86 to 94°]", "Br1 and Br2": "3 Y at 2.91 to 2.96 Å", "Br3": "3 Y (2 at 2.89 and 1 at 2.92 Å)", "Br4": "2 Y at 2.81 Å (84° apart)", "Br5": "4 Y at 2.95 to 3.00 Å"}, "shortest_distances_of_other_pairs_Å": {"Y–Y": 3.76}, "lowest_mixture_of_other_formulas": [{"formula": "YBr2", "space_group": "P6_3/mmc", "share_of_atoms": 0.882, "formation_energy_eV_per_atom": -1.941, "structure_is_by_analogy": true}, {"formula": "YAu", "space_group": "Cmcm", "share_of_atoms": 0.118, "formation_energy_eV_per_atom": -0.939, "structure_is_from": "the Materials Project"}], "energy_above_that_mixture_meV_per_atom": 28}, "structure": {"cell": {"a": 7.103, "b": 9.06, "c": 9.068, "alpha": 108.52, "beta": 97.13, "gamma": 105.73}, "sites": [["Y", "2i", 0.0242, 0.6859, 0.8995], ["Y", "2i", 0.1263, 0.0412, 0.7368], ["Y", "2i", 0.3889, 0.1449, 0.1849], ["Au", "1a", 0, 0, 0], ["Br", "2i", 0.0916, 0.3686, 0.8194], ["Br", "2i", 0.1895, 0.7238, 0.6292], ["Br", "2i", 0.275, 0.0872, 0.4626], ["Br", "2i", 0.3762, 0.4679, 0.2771], ["Br", "2i", 0.4477, 0.8149, 0.0911]], "relaxed_in": "r²SCAN+rVV10", "before_relaxation": {"source": "a guess, made by putting other elements into another crystal's structure, and relaxing or resizing it with learned potentials", "space_group": "P-1", "cell": {"a": 7.337, "b": 9.178, "c": 9.205, "alpha": 107.99, "beta": 97.03, "gamma": 105.29}, "sites": [["Y", "2i", 0.0296, 0.6926, 0.9021], ["Y", "2i", 0.1315, 0.0491, 0.7465], ["Y", "2i", 0.3712, 0.1431, 0.1858], ["Au", "1a", 0, 0, 0], ["Br", "2i", 0.0891, 0.3716, 0.828], ["Br", "2i", 0.2129, 0.7412, 0.6484], ["Br", "2i", 0.252, 0.0846, 0.4587], ["Br", "2i", 0.3536, 0.4596, 0.279], ["Br", "2i", 0.453, 0.8248, 0.0851]]}}, "notes_on_the_results": {"notes": ["Through its 5 Br, Y1 shares edges with 2 Y, and corners with 6 Y (Y–Br–Y 84 to 176°). Through its 5 Br, Y2 shares edges with 2 Y, and corners with 7 Y (Y–Br–Y 83 to 176°). Through its 5 Br, Y3 shares edges with 3 Y, and corners with 5 Y (Y–Br–Y 83 to 174°). That count leaves out Au.", "No lower state came from starting with parallel spins.", "Its Fermi level lies about 0.4 eV above a gap of about 0.4 eV, with 1 electron between them for every 17 atoms."], "on_the_method": {"known_error": "On compounds with a large volume per atom in our tests, it missed measured formation enthalpies by 0.06 eV per atom and volumes by 1.7% on average. Its competing phases and elements may have used any of our builds. Put on one zero, their energies agreed within 0.13 meV per atom in nine of ten, but about one magnetic run in fifty ended in another state."}}, "run_times": {"relaxation_and_ground_state": ["The learned potential PET-MAD, first guess at the structure, which DFT may not use (17 atoms): 12 s on 4 vCPUs (Intel Xeon).", "r²SCAN+rVV10 single point, 5 runs (17 atoms): from 8 s (36 k-points, light settings) to 37 s (200 k-points) on 16 vCPUs, summing to 84 s.", "r²SCAN+rVV10 relaxation (17 atoms, 80 k-points, 6 steps): 47 s on 16 vCPUs (Intel Xeon).", "r²SCAN+rVV10 single point with band energies (17 atoms, 96 k-points, bands at 244 k-points): 34 s on 16 vCPUs (Intel Xeon).", "r²SCAN+rVV10 single point with density of states (17 atoms, 36 k-points, 288-point k-mesh for the density of states): 16 s on 16 vCPUs (Intel Xeon).", "r²SCAN+rVV10+SOC single point with density of states (17 atoms, 36 k-points, 288-point k-mesh for the density of states): 2.4 min on 16 vCPUs (Intel Xeon).", "Together these used 88 vCPU-minutes."]}}